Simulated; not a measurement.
{"formula": "CaB2O4", "space_group": "Pbcn", "property": "effective masses", "method": {"name": "r²SCAN without spin–orbit coupling or phonons, as the bare bands' conductivity masses, averaged over each edge's carriers at 300 K", "program": "The DFT code and BoltzTraP2 26.3.1", "known_error": "In our tests against HSE06 with spin–orbit coupling, r²SCAN's mean masses were 8% off for the electrons of 12 semiconductors and 13% off for the holes of nine, which were mostly too light."}, "notes": ["A carrier's mass is the harmonic mean over directions.", "The distance to the next band is the least at one k-point, among the states within 0.1 eV of the edge.", "Coordinates of k are in the reciprocal axes of the conventional cell.", "The remaining notes are on the crystal's structure and ground state.", "A real form can lie above another if it is made at high pressure or temperature. DFT can also misrank two forms, as r²SCAN puts rutile above anatase, and hcp Co above bcc.", "The gap in r²SCAN is typically 20 to 30% too narrow, by our tests."], "caution": "The crystal's structure or ground state is in some doubt; see the notes after the results.", "structure": {"cell": {"a": 11.601, "b": 4.284, "c": 6.19}, "sites": [["Ca", "4c", 0, 0.2258, 0.25], ["B", "8d", 0.1924, 0.3287, 0.6263], ["O", "8d", 0.0864, 0.2278, 0.5906], ["O", "8d", 0.2079, 0.3482, 0.1493]], "relaxed_in": "r²SCAN", "starting_structure": "a measured one from the Crystallography Open Database"}, "values": {"electron_mass_mₑ": 0.53, "electron_masses_by_direction_mₑ": {"along c": 0.39, "along b": 0.6, "along a": 0.7}, "electron_density_of_states_mass_mₑ": 0.54, "effective_density_of_conduction_states_at_300_K_per_cm3": 1e+19, "conduction_bottom_at": "Γ", "distance_to_the_next_conduction_band_eV": 0.6, "hole_mass_mₑ": 3.0, "hole_masses_by_direction_mₑ": {"along b": 1.7, "along a": 3.4, "along c": 7.4}, "hole_density_of_states_mass_mₑ": 4.5, "effective_density_of_valence_states_at_300_K_per_cm3": 2.4e+20, "valence_top_at": "zone-boundary point k = (0, 0.5, 0)", "distance_to_the_next_valence_band_eV": 0.0}, "ground_state": {"method": "r²SCAN", "program": "dft", "energy_above_hull_meV_per_atom": 22, "magnetic_order": "none"}, "notes_on_the_results": {"notes": ["The remaining notes are on the crystal's structure and ground state.", "The crystal lies 22 meV per atom above another structure of this formula, a measured one (COD 9009534) in space group Pccn."]}, "run_times": {"this_property": ["r²SCAN single point with band energies, 6 runs (28 atoms, 36 k-points): from 9 s (bands at 42 k-points) to 18 s (bands at 320 k-points) on 16 vCPUs (AMD EPYC), summing to 90 s.", "r²SCAN single point with band energies (28 atoms, 36 k-points, bands at 1 k-point): 9 s on 4 vCPUs (AMD EPYC).", "BoltzTraP2, band interpolation and Boltzmann transport (28 atoms, 8 bands, 556 irreducible k-points): 14 s on 4 vCPUs (Intel Xeon).", "Together these used 26 vCPU-minutes."]}}